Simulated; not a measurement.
{"formula": "LaPtBi2", "space_group": "P4/nmm", "property": "plasma frequency and Fermi velocity", "method": {"name": "r²SCAN+rVV10", "program": "The DFT code and BoltzTraP2 26.3.1", "known_error": "In our tests on 28 metals, its plasma frequencies missed the measured ones by 13% in the median and were mostly too high, most of all in the magnets Fe and FeSn, at 1.7 and 2.6 times the measured."}, "notes": ["BoltzTraP2 interpolated the bands from 600 irreducible k-points. The sums over the Fermi surface are at 300 K, without spin–orbit coupling. The plasma frequency is Drude's, unscreened. All electrons are taken to have one mean free path λ, which isn't calculated. Correlations that make electrons heavier are left out."], "values": {"plasma_frequency_eV": 4.45, "rms_fermi_velocity_1e5_m_per_s": 5.32, "resistivity_times_mean_free_path_1e-16_ohm_m2": 15.1, "lowest_plasma_frequency_eV": 3.04, "highest_plasma_frequency_eV": 5.01, "resistivity_times_mean_free_path_along_best_axis_1e-16_ohm_m2": 12.1, "resistivity_times_mean_free_path_along_worst_axis_1e-16_ohm_m2": 29.8}, "structure": {"origin_choice": 2, "cell": {"a": 4.713, "c": 9.777}, "sites": [["La", "2c", 0.25, 0.25, 0.2304], ["Pt", "2a", 0.75, 0.25, 0], ["Bi", "2b", 0.75, 0.25, 0.5], ["Bi", "2c", 0.25, 0.25, 0.8429]], "relaxed_in": "r²SCAN+rVV10", "starting_structure": "a calculated one from the Alexandria database"}, "ground_state": {"method": "r²SCAN+rVV10", "program": "dft", "energy_above_hull_meV_per_atom": 78, "magnetic_order": "none"}, "notes_on_the_results": {"notes": ["The plasma frequency is 5.01 eV in the ab plane and 3.04 along c, with a root mean square of 4.45. On their own k-mesh, these sums have 0.73 states per eV and atom at the Fermi level.", "The resistivity times λ is 12.1 × 10⁻¹⁶ Ω m² in the ab plane and 29.8 along c, with a harmonic mean of 15.1."]}, "run_times": {"this_property": ["r²SCAN+rVV10 single point with band energies (8 atoms, 196 k-points, bands at 50 k-points): 23 s on 4 vCPUs (Intel Xeon).", "r²SCAN+rVV10 single point with band energies, 6 runs (8 atoms, 196 k-points): from 9 s (bands at 105 k-points) to 24 s (bands at 320 k-points) on 16 vCPUs (Intel Xeon), summing to 98 s.", "BoltzTraP2, band interpolation and Boltzmann transport, 4 runs (8 atoms): from 6 s (6 bands, 252 irreducible k-points) to 12 s (6 bands, 600 irreducible k-points) on 4 vCPUs (AMD EPYC), summing to 33 s.", "Together these used 30 vCPU-minutes."]}}